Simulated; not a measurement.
{"material": "amorphous Nb₁₆La₁₄Te₇₀ oxide", "family": "optical oxide films and glasses", "design": {"base": "Te", "second": "Nb", "second_percent": 16, "third": "La", "third_percent": 14, "fourth": null, "fourth_percent": 0}, "nominal_atomic_percent": {"La": 4.65, "Nb": 5.32, "O": 66.78, "Te": 23.26}, "method": "The learned potential PET-MAD-S 1.6 cooled 6 melts of about 100 atoms (starting temperature 2800 to 3300 K) at 62 to 73 K/ps, with its pressure corrected to DFT's, to 45% of their starting temperature, and then to 300 K in a few ps. r²SCAN+rVV10 then relaxed each glass's atoms and volume at 0 K. Springs kept the hot anions from pairing. So fast a quench leaves more disorder than a real glass has, and the composition may really crystallise or unmix. VASP then calculated the cells in r²SCAN+rVV10 at one k-point, without spin. A cell counts as relaxed if no force is over 0.15 eV/Å. A learned potential proposes how the ions follow a strain or a field, and directions in which it slides are pinned. That can leave one cell's modulus a fifth too high. The moduli are Voigt's averages, an upper bound. Neighbours are counted within 1.32 times the cation's usual distance to its three nearest anions, and their means are over the cations. The mean bond length averages each kind of bond's median. The formation energy is from the elements' crystals and molecules, whose runs had their own cutoff and k-meshes, with no correction. The electrons' responses are plain r²SCAN's. The spectrum is of independent electrons on a finer mesh, with the empty bands raised by HSE06's shift. Tauc's line is fitted where α is 30,000 to 200,000 per cm, and no gap is given where it ends well below the cells' lowest transitions. The index is at 633 nm, from ε∞ in a finite field, with that spectrum's dispersion.", "check_against_measurements": {"summary": "Against measurements on dense films and bulk glasses of oxides and oxynitrides, this method's mean error, and its root-mean-square error in a change, were: density 1% low and 5% (45 cases); Young's modulus 18% low and 21% (29 cases); index 1% high and 3% (34 cases); dielectric constant κ 3% low and 37% (76 cases); Tauc gap 13% low and 23% (31 cases, and 1 with no value). Over amorphous materials of all sorts, they were 1% high and 2% for 50 bond lengths, and 1% high and 13% for 53 coordination numbers. No formation energy or thermal conductivity was compared.", "properties": {"density": {"bar": "met", "least_change_taken_as_resolved": "12%"}, "Young's modulus": {"bar": "missed, with an error in a change of 21% (23% among films), against a bar of 11% and 64% for predicting no change", "least_change_taken_as_resolved": "26%"}, "refractive index": {"bar": "missed, with an error in a change of 4.1% among films, against a bar of 3.5% and 19% for predicting no change", "least_change_taken_as_resolved": "7%"}, "dielectric constant κ": {"bar": "missed, with an error in a change of 37% (45% among films), against a bar of 15% and 90% for predicting no change", "least_change_taken_as_resolved": "57%"}, "Tauc gap": {"bar": "missed, with an error in a change of 23%, against a bar of 9% and 39% for predicting no change", "least_change_taken_as_resolved": "26%"}, "mean bond length": {"bar": "missed, with an error in a change of 2.7% among films, against a bar of 2% and 22% for predicting no change", "least_change_taken_as_resolved": "4%"}, "mean coordination number": {"bar": "missed, with an error in a change of 13% (15% among films), against a bar of 10% and 69% for predicting no change", "least_change_taken_as_resolved": "17%"}}}, "density_g_per_cm3": {"mean": 5.414, "standard_error": 0.041, "cells": 6}, "youngs_modulus_gpa": {"mean": 51.862, "standard_error": 1.495, "cells": 6}, "refractive_index": {"mean": 2.128, "standard_error": 0.016, "cells": 4}, "static_dielectric_constant": {"mean": 20.744, "standard_error": 0.486, "cells": 4}, "tauc_gap_ev": {"mean": 3.793, "standard_error": 0.096, "cells": 4}, "mean_coordination": {"mean": 4.915, "standard_error": 0.043, "cells": 6}, "mean_bond_length_angstrom": {"mean": 2.104, "standard_error": 0.008, "cells": 6}, "formation_energy_ev_per_atom": {"mean": -1.789, "standard_error": 0.008, "cells": 6}, "reuss_lower_bound_on_youngs_modulus_gpa": 47.141, "neighbours": {"La": {"O": {"number": 8.429, "median_distance_angstrom": 2.557}}, "Nb": {"O": {"number": 5.969, "median_distance_angstrom": 2.001}}, "O": {"La": {"number": 0.59, "median_distance_angstrom": 2.557}, "Nb": {"number": 0.478, "median_distance_angstrom": 2.001}, "Te": {"number": 1.378, "median_distance_angstrom": 1.946}}, "Te": {"O": {"number": 3.964, "median_distance_angstrom": 1.946}}}, "spectrum": {"note": "Near and below the gap it includes the defect states that so fast a quench leaves.", "photon_energy_ev": [2.8, 3.3, 3.8, 4.3, 4.8, 5.3, 5.8, 6.3, 6.8], "epsilon_2": [0.0, 0.0, 0.025, 0.534, 1.8, 3.344, 4.567, 5.461, 5.508]}, "notes_on_the_results": {"remarks": ["HSE06's highest filled and lowest empty levels at Γ, which may be a defect's, lie 3.88, 3.85, 3.78, 3.81 eV apart in the cells. It puts the six levels on each side of the gap 0.91 eV further apart, on average, than r²SCAN does.", "Tauc's line is fitted to the cells' mean r²SCAN spectrum of independent electrons, raised by that much, where α is 30,000 to 200,000 cm⁻¹. α first reaches 10,000 cm⁻¹ at 4.05 eV and 100,000 cm⁻¹ at 4.60 eV.", "The cells' own indices are 2.084, 2.157, 2.143, 2.128, and those cells' mean density is 5.424 g/cm³."]}, "run_times": ["melt and quench on the learned potential PET-MAD-S 1.6 (with VASP's single points, to correct its pressure), 6 runs (99 to 102 atoms): 7,087 to 9,715 s each on 4 vCPUs (AMD EPYC).", "r²SCAN+rVV10 relaxation in VASP, 6 runs (99 to 102 atoms): 930 to 3,116 s each on 16 vCPUs (AMD EPYC).", "r²SCAN response to a field in VASP, 4 runs (99 to 102 atoms): 1,718 to 4,514 s each on 16 vCPUs (AMD EPYC, Intel Xeon).", "r²SCAN+rVV10 force constants in VASP, 4 runs (99 to 102 atoms): 677 to 1,627 s each on 16 vCPUs (AMD EPYC, Intel Xeon).", "r²SCAN+rVV10 elastic constants in VASP, 6 runs (99 to 102 atoms): 1,131 to 2,164 s each on 16 vCPUs (AMD EPYC, Intel Xeon).", "HSE06 levels in VASP, 4 runs (99 to 102 atoms): 267 to 461 s each on 16 vCPUs (AMD EPYC, Intel Xeon).", "r²SCAN optical spectrum in VASP, 4 runs (99 to 102 atoms): 620 to 1,788 s each on 16 vCPUs (AMD EPYC, Intel Xeon)."]}